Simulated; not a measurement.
{"formula": "PaV3O6", "space_group": "R3", "property": "electric field gradients and quadrupole couplings", "method": {"name": "r²SCAN+U (U = 1 eV on V)", "program": "dft", "known_error": "In our tests on 74 crystals, none a known magnet or with a U, 83 quadrupole couplings lay typically 10% from the measured ones, but small ones can be far off, and in four salts with nearly degenerate d orbitals Fe's Mössbauer splittings were mostly 1.6 to 3 times too large."}, "notes": ["The gradients are for atoms at rest. Vzz is the tensor's principal value of largest size. A coupling is the size of eQVzz/h, for the isotope's tabulated quadrupole moment Q (Stone, IAEA, INDC(NDS)-0833, 2021). A site's number counts its element's sites in the structure's order.", "Spin–orbit coupling is left out, which can move the gradients at and beside Pa. In our tests it moved some heavy elements' by next to nothing, and Bi's in Bi₂Se₃ by over half.", "The gradients are those of the magnetic state, whose order, uneven filling of the orbitals or slight distortion can give a site a gradient or an asymmetry that the structure's symmetry forbids. Where it makes a site's atoms differ, the largest is given. An NQR line leaves out the hyperfine field of that order, which would split it.", "The remaining notes are on the crystal's structure and ground state.", "Few compounds of Pa have been made, so a missing competing phase is likelier than usual.", "In our tests on oxides, the gap in r²SCAN with a U missed measured ones by 0.5 eV on average, and was about as often too wide as too narrow.", "r²SCAN+U can choose the wrong magnetic order, or give one to a crystal that really has none."], "caution": "The crystal's structure or ground state is in some doubt; see the notes after the results.", "structure": {"cell": {"a": 5.328, "c": 14.307}, "sites": [["Pa", "3a", 0, 0, 0], ["V", "3a", 0, 0, 0.2], ["V", "3a", 0, 0, 0.5068], ["V", "3a", 0, 0, 0.7008], ["O", "9b", 0.0502, 0.3654, 0.269], ["O", "9b", 0.0163, 0.6659, 0.772]], "relaxed_in": "r²SCAN+U (U = 1 eV on V)", "starting_structure": "a calculated one from the Alexandria database"}, "values": {"sites": {"Pa": {"Vzz_1e21_V_per_m2": null}, "V1": {"Vzz_1e21_V_per_m2": 1.68, "asymmetry": 0.0, "Vzz_axis": "along c", "isotope": "51V", "quadrupole_coupling_size_MHz": 2.11, "highest_NQR_line_MHz": 0.452}, "V2": {"Vzz_1e21_V_per_m2": 6.44, "asymmetry": 0.0, "Vzz_axis": "along c", "isotope": "51V", "quadrupole_coupling_size_MHz": 8.09, "highest_NQR_line_MHz": 1.73}, "V3": {"Vzz_1e21_V_per_m2": 1.31, "asymmetry": 0.0, "Vzz_axis": "along c", "isotope": "51V", "quadrupole_coupling_size_MHz": 1.65, "highest_NQR_line_MHz": 0.353}, "O1": {"Vzz_1e21_V_per_m2": -2.6, "asymmetry": 0.78, "isotope": "17O", "quadrupole_coupling_size_MHz": 1.61, "highest_NQR_line_MHz": 0.441}, "O2": {"Vzz_1e21_V_per_m2": -2.29, "asymmetry": 0.56, "isotope": "17O", "quadrupole_coupling_size_MHz": 1.42, "highest_NQR_line_MHz": 0.404}}}, "ground_state": {"method": "r²SCAN+U", "program": "dft", "energy_above_hull_meV_per_atom": 39, "magnetic_order": "ferrimagnetic"}, "notes_on_the_results": {"notes": ["In 10²¹ V/m², Vzz comes out as +24.3 (asymmetry 0.00) at Pa. That isn't given as a value, since the f shell may be partly filled, and this calculation can't be relied on for which of its orbitals are filled.", "By Löwdin's projections, V1's d orbitals hold 3.53 electrons, and dxy + dx²−y² − (dxz + dyz)/2 − dz² is +0.01, with z along the axis of Vzz; V2's d orbitals hold 3.31 electrons, and dxy + dx²−y² − (dxz + dyz)/2 − dz² is +0.38, with z along the axis of Vzz; V3's d orbitals hold 3.48 electrons, and dxy + dx²−y² − (dxz + dyz)/2 − dz² is +0.10, with z along the axis of Vzz. These counts move charge from anions to cations, so they compare only between sites with like neighbours, and to about 0.03 electron. A positive imbalance makes Vzz more positive, but uneven p orbitals, which aren't counted, often outweigh it.", "The remaining notes are on the crystal's structure and ground state.", "The electrons with a U may settle in several states, and this is the lowest that a search found in this cell."]}, "run_times": {"this_property": ["r²SCAN+U single point with electric field gradients (10 atoms, 7×7×7 k-mesh, spin-polarised): 60 s on 4 vCPUs (Intel Xeon).", "r²SCAN+U single point (10 atoms, 7×7×7 k-mesh, spin-polarised): 1.7 min on 4 vCPUs (Intel Xeon).", "Together these used 11 vCPU-minutes."]}}